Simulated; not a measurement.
{"formula": "Ti6WAl3", "space_group": "P2_1/m", "property": "relaxed structure and formation energy", "method": {"name": "r²SCAN", "program": "dft", "known_error": "On alloys and other crystals with few anions or none in our tests, it missed measured formation enthalpies by 0.05 eV per atom and volumes by 1.5% on average. Its competing phases and elements may have used any of our builds. Put on one zero, their energies agreed within 0.13 meV per atom in nine of ten, but about one magnetic run in fifty ended in another state."}, "notes": ["A learned potential took the relaxation's first steps, and DFT finished it. No distortion of lower symmetry was looked for, except any that an order of spins or orbitals brings, so the crystal may be unstable against one.", "The values with spin–orbit coupling rest on a further run, with no atom moved and the spins started along c. All the others leave it out.", "The hull is built from a list of measured and predicted phases of these elements, in the same method. Most of those were relaxed by a learned potential and then loosely by DFT, which in a few left the potential's cell as it was.", "In our tests the cohesive energies of 22 transition metals missed by 0.4 eV per atom on average, and a compound carries its elements' errors in proportion.", "The states at the Fermi level are averaged over about 0.1 eV.", "A label such as Ti1 counts that element's sites, in the structure's order.", "The formation energy is relative to ω-Ti (lower in r²SCAN than its usual form), bcc W and fcc Al.", "Our list of phases has no other structure of this formula, so none was compared.", "r²SCAN can give a metal moments that are too large, or that the real one lacks, and can choose the wrong order."], "caution": "Some of these results are doubtful; see the notes after them.", "values": {"formation_energy_eV_per_atom": -0.297, "energy_above_hull_meV_per_atom": 28, "cohesive_energy_eV_per_atom": 4.98, "band_gap_eV": 0.0, "states_at_fermi_level_per_eV_per_atom": 0.62, "unenhanced_sommerfeld_coefficient_mJ_per_K2_per_mol_of_atoms": 1.46, "density_g_per_cm3": 5.59, "volume_Å3_per_atom": 16.4, "magnetic_order": "antiferromagnetic", "kind_of_order_is_decided_in_this_method": true, "net_moment_μB_per_formula_unit": 0.0, "formation_energy_with_spin_orbit_eV_per_atom": -0.292, "band_gap_with_spin_orbit_eV": 0.0, "states_at_fermi_level_with_spin_orbit_per_eV_per_atom": 0.63, "dimensions_of_bonding": 3, "is_polar": false, "nearest_neighbours_Å": {"Ti–W": 2.65, "Ti–Al": 2.7, "Ti–Ti": 2.8}, "neighbours": {"Ti1": "7 Al at 2.79 to 2.89 Å and 5 Ti at 2.81 to 3.10 Å", "Ti2": "4 Al (1 at 2.72, 2 at 2.84 and 1 at 2.89 Å), 3 W (2 at 2.72 and 1 at 2.76 Å) and 7 Ti at 2.82 to 3.34 Å", "Ti3": "8 Ti (2 at 2.80, 3 at 2.81 and 3 at 2.82 Å), 4 Al (3 at 3.01 and 1 at 3.07 Å) and 2 W at 3.37 Å", "Ti4": "1 W at 2.65 Å, 4 Al (1 at 2.70, 2 at 2.74 and 1 at 2.79 Å) and 7 Ti at 2.81 to 3.16 Å", "Ti5": "3 W (2 at 2.73 and 1 at 2.80 Å), 4 Al (1 at 2.76, 2 at 2.79 and 1 at 2.96 Å) and 7 Ti at 2.81 to 3.34 Å", "Ti6": "1 W at 2.65 Å, 5 Al at 2.74 to 2.77 Å and 6 Ti (2 at 2.80, 2 at 3.12 and 2 at 3.16 Å)", "W": "10 Ti (8 at 2.65 to 2.80 and 2 at 3.37 Å), 2 Al at 3.05 and 3.10 Å and 2 W at 3.26 Å", "Al1": "8 Ti at 2.70 to 2.84 Å, 1 W at 3.05 Å and 3 Al (2 at 3.06 and 1 at 3.12 Å) [distorted anticuboctahedron]", "Al2": "11 Ti at 2.74 to 3.01 Å and 1 Al at 3.12 Å [anticuboctahedron]", "Al3": "9 Ti at 2.74 to 3.07 Å, 2 Al at 3.06 Å and 1 W at 3.10 Å"}, "lowest_mixture_of_other_formulas": [{"formula": "Ti3Al", "space_group": "P6_3/mmc", "share_of_atoms": 0.4, "formation_energy_eV_per_atom": -0.296, "structure_is_from": "the Materials Project"}, {"formula": "Ti2WAl", "space_group": "P4/mmm", "share_of_atoms": 0.4, "formation_energy_eV_per_atom": -0.294, "structure_is_from": "OQMD"}, {"formula": "TiAl", "space_group": "P4/mmm", "share_of_atoms": 0.2, "formation_energy_eV_per_atom": -0.444, "structure_is_from": "the Materials Project"}], "energy_above_that_mixture_meV_per_atom": 28}, "structure": {"cell": {"a": 7.69, "b": 4.601, "c": 9.794, "beta": 108.83}, "sites": [["Ti", "2e", 0.0425, 0.25, 0.4116], ["Ti", "2e", 0.261, 0.25, 0.0103], ["Ti", "2e", 0.3477, 0.25, 0.3132], ["Ti", "2e", 0.429, 0.25, 0.6138], ["Ti", "2e", 0.6418, 0.25, 0.2012], ["Ti", "2e", 0.8432, 0.25, 0.8158], ["W", "2e", 0.5481, 0.25, 0.8997], ["Al", "2e", 0.1433, 0.25, 0.7173], ["Al", "2e", 0.7346, 0.25, 0.5191], ["Al", "2e", 0.9477, 0.25, 0.1115]], "relaxed_in": "r²SCAN", "before_relaxation": {"source": "a calculated one from the Alexandria database", "space_group": "P2_1/m", "cell": {"a": 7.681, "b": 4.62, "c": 9.825, "beta": 109.52}, "sites": [["Ti", "2e", 0.0435, 0.25, 0.4153], ["Ti", "2e", 0.2614, 0.25, 0.0122], ["Ti", "2e", 0.3537, 0.25, 0.3201], ["Ti", "2e", 0.423, 0.25, 0.6142], ["Ti", "2e", 0.6444, 0.25, 0.2054], ["Ti", "2e", 0.8391, 0.25, 0.8196], ["W", "2e", 0.5467, 0.25, 0.9009], ["Al", "2e", 0.1372, 0.25, 0.7187], ["Al", "2e", 0.7336, 0.25, 0.5234], ["Al", "2e", 0.9501, 0.25, 0.116]]}}, "notes_on_the_results": {"notes": ["Against the structure on which the magnetic orders were first compared, the lowest one's relaxation strains the crystal by up to 1.3% and shifts atoms by up to 0.12 Å."]}, "run_times": {"relaxation_and_ground_state": ["The learned potential PET-MAD, first guess at the structure, which DFT may not use (20 atoms): 11 s on 4 vCPUs (Intel Xeon).", "r²SCAN single point (20 atoms, 36 k-points, spin-polarised): 1.9 min on 4 vCPUs (Intel Xeon).", "r²SCAN relaxation, 3 runs (spin-polarised, 7 steps): from 68 s (20 atoms, 120 k-points) to 2.8 min (40 atoms, 70 k-points) on 16 vCPUs, summing to 5.3 min.", "r²SCAN single point, 18 runs: from 5 s (20 atoms, 96 k-points, light settings) to 85 s (40 atoms, 140 k-points, spin-polarised) on 16 vCPUs, summing to 12 min.", "r²SCAN single point with band energies (40 atoms, 140 k-points, bands at 135 k-points, spin-polarised): 2.2 min on 16 vCPUs (AMD EPYC).", "r²SCAN single point with density of states (40 atoms, 30 k-points, 240-point k-mesh for the density of states, spin-polarised): 96 s on 16 vCPUs (Intel Xeon).", "r²SCAN+SOC single point with density of states (40 atoms, 30 k-points, 240-point k-mesh for the density of states): 7.4 min on 16 vCPUs (Intel Xeon).", "Together these used 7.7 vCPU-hours."]}}